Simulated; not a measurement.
{"formula": "TaW3", "space_group": "Immm", "property": "electron–phonon coupling and superconductivity", "method": {"name": "Harmonic phonons and their coupling to the electrons by linear response in r²SCAN, without spin–orbit coupling, and then the isotropic Eliashberg equations, with an assumed μ* of 0.13, the conventional value (arXiv:cond-mat/9604124), which we take at the phonons' root mean square energy", "program": "dft", "known_error": "In our tests on 39 superconductors it gave 0.3 to 5.5 times the measured transition temperature, and typically 1.3 times, on 20 its λ was typically 1.5 times the value inferred from experiment, and a few metals that hardly superconduct, or don't, got transitions of up to 12 K."}, "notes": ["The mesh of phonons stands for a supercell 11 Å wide. The electrons' smearing of 0.4 eV, with which the phonons were calculated, can hide a weak charge-density wave. For the sums over the Fermi surface, the phonons and their coupling were interpolated onto a much denser mesh.", "With an eighth of the points on the mesh for the Fermi surface, λ comes out within 1%. The full mesh's density of states is within 3% of the converged one. The phonons' own mesh wasn't refined. At q = (0, 0.5, 0.5) and q = (0.5, 0, 0.5) in the reciprocal axes of the cell that is given, where a distortion would double the primitive cell, the phonons are merely interpolated, so an instability there could be missed.", "Spin–orbit coupling is left out, which may matter with Ta and W.", "A transition temperature of zero means that none was found down to 0.1 K."], "values": {"electron_phonon_coupling_lambda": 0.16, "lambda_by_the_element_that_moves": {"Ta": 0.04, "W": 0.12}, "three_lowest_branches_share_of_lambda_percent": 29, "most_strongly_coupled_share_of_the_zone_that_gives_half_of_lambda_percent": 38, "superconducting_temperature_K": 0.0, "superconducting_temperature_at_other_mu_star_K": {"0.10": 0, "0.16": 0}, "superconducting_temperature_anisotropic_K": 0.0, "sommerfeld_coefficient_with_phonon_enhancement_mJ_per_K2_per_mol_of_formula_units": 3.6, "states_of_both_spins_at_fermi_level_per_eV_per_atom": 0.33, "plasma_energy_eV": 6.6, "root_mean_square_fermi_speed_1e6_m_per_s": 0.91, "coupling_weighted_logarithmic_mean_phonon_energy_meV": 18, "coupling_weighted_root_mean_square_phonon_energy_meV": 20, "lambda_times_mean_square_phonon_energy_meV2": 66, "phonon_energy_below_which_half_of_lambda_lies_meV": 20, "highest_phonon_energy_meV": 27}, "structure": {"cell": {"a": 3.196, "b": 4.516, "c": 9.052}, "sites": [["Ta", "2a", 0, 0, 0], ["W", "2c", 0.5, 0.5, 0], ["W", "4j", 0.5, 0, 0.2535]], "relaxed_in": "r²SCAN", "starting_structure": "a calculated one from the Open Quantum Materials Database"}, "ground_state": {"method": "r²SCAN", "program": "dft", "energy_above_hull_meV_per_atom": 5, "magnetic_order": "none"}, "run_times": {"this_property": ["r²SCAN single point (4 atoms, 128 k-points): 3 s on 4 vCPUs (AMD EPYC 9R45).", "r²SCAN relaxation, 2 runs (4 atoms): 12 s (512 k-points, 5 steps) and 19 s (3,456 k-points, 4 steps) on 4 vCPUs.", "r²SCAN DFPT electron–phonon coupling with its ground state, Boltzmann resistivity and Eliashberg equations (4 atoms, 432 k-points, 16-point q-mesh, 8,192-point fine k- and q-mesh): 25 min on 16 vCPUs (AMD EPYC).", "Together these used 6.7 vCPU-hours."]}}